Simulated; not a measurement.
{"film": "amorphous In–Ga–Zn oxide (In:Ga:Zn = 1:2:1)", "atoms_in_a_cell": {"In": 18, "Ga": 36, "Zn": 18, "O": 99}, "method": "Plane-wave PAW calculations in our DFT code, on periodic amorphous cells of about 72 metal atoms, which a learned potential quenched and r²SCAN relaxed. The other methods are single points there, and the nuclei are at rest. DD-PBE0 has 1/ε∞ of exact exchange, and HISS is a double range-separated hybrid. DD-RSH-CAM has Thomas and Fermi's range here, counting the d shells, which isn't fitted to ε(q) as the published method's is. In the gaps that share is 0.287 and that range 1.29 Å⁻¹, while for ε∞ DD-PBE0's share is 1.11 over r²SCAN's ε∞ of the cell. The structures are from the one k-point (¼, ¼, ¼), and the levels and masses from a 2×2×2 mesh that includes Γ. Permittivities are by perturbation theory, with the field on a shifted 2×2×2 mesh. The middle of the smooth cutoff is at 540 eV, or 510 in the hybrids and 570 in TASK, and the ageing's trials were at 330.", "film's_making": "The film is modelled by 8 cubic, periodic and stoichiometric cells of 171 atoms, with no surface and no hydrogen of their own. A learned potential cooled each from a melt, at 10 K/ps from 1,900 to 700 K, at no pressure. r²SCAN relaxed the cells to zero pressure, though a cube keeps a shear stress of about 1 GPa, and aged them: it put a vacancy (neutral, and +2) or a proton at each O, or a hydride beside each metal atom, relaxed, undid that and relaxed again, and kept any form that was over 0.04 eV lower with no O–O or metal–metal bond. A wider search can still find lower ones. A sputtered or ALD film isn't made so, and its structure may differ.", "definitions": "The gap is from the highest filled level to the lowest empty one. The former is a localised tail state, so it isn't a Tauc gap. An edge's zero is the electrostatic potential within 0.5 Å of the O nuclei, less the free atom's, as a mean. It depends on the PAW datasets, so only changes between films in one method mean anything. Those aren't band offsets, since the zero moves with O's neighbours, as a core level does. The mass is the mean of three at the conduction band's minimum, with no carriers. The ions' part is harmonic and at fixed strain, and one soft mode can raise it greatly, so a film's is its cells' median. A metal atom is bonded to each O within 2.65 Å for In, 2.4 for Ga and 2.5 for Zn. The number of atoms that a state is spread over is the inverse of the sum of their shares' squares. Bragg strength is the mean of the three largest |⟨exp(ik·r)⟩|², and crystal-like atoms are counted by Steinhardt's q₆, each for the more ordered of the cations and the anions. A cell that passed 0.35 or 25% was dropped.", "known_errors": "In one cell of InGaZnO₄, Γ alone gave gaps within 0.05 eV (1.1%) of this mesh's in r²SCAN, TASK, HSE06, PBE0, DD-RSH-CAM and G₀W₀, and finer meshes raised r²SCAN's ε∞ by 0.4%. G₀W₀'s gap there, at Γ, was 21% wider from HSE06 than from r²SCAN. Before any ageing, eight cells of InGaZnO₄ that were three times as large had mean gaps at Γ 11 ± 4% narrower in r²SCAN and 7 ± 2% in HSE06 than eight of this size (with standard errors). So the gap isn't converged in size, probably since a larger cell holds a deeper tail state. In r²SCAN those cells were 1.3 ± 0.8% denser, and their mean bonds 0.1 to 0.2% longer. For ten cells drawn at random across the films, r²SCAN in VASP (at 600 eV, with its own PAW datasets) gave gaps at Γ 1.2 to 2.7% narrower than our DFT code's, and pressures of 0.8 to 1.1 GPa, which our DFT code's stiffnesses turn into 0.8 to 1.2% more volume. With harder datasets, at 750 eV and Γ alone, one of them had −0.6 GPa.", "lab_check": "Against measured films, r²SCAN's densities of InGaZnO₄, In₂O₃ and Ga₂O₃ were 2.3% off and the peaks of six bond lengths 0.9% (root mean squares), within our bars of 5 and 2%. Ten measured gaps, of eight compositions from In:Ga:Zn 1:0:1 to Ga₂O₃, were compared with the nearest of ours. On average HSE06's were 21% too narrow, which misses our bar of 15%, r²SCAN's 56%, TASK's 25% and those of G₀W₀ on r²SCAN 6%, while HISS's were 8% too wide, DD-PBE0's 9% and DD-RSH-CAM's 34%. A measured gap is an extrapolated onset, which leaves out the tail states that set these. HSE06's changes with composition were off by 18% of the measured changes (0.14 eV), within our bar of 50%. With no bar set, for InGaZnO₄ and Ga₂O₃ the root of DD-PBE0's ε∞ was 3 to 5% under the refractive index at 620 to 980 nm, and that ε∞ with the ions' part was 1 and 10% over the static permittivity. The masses and edges weren't checked.", "cell": 2, "structure_in_r²SCAN": {"cube's_side_Å": 12.8828, "positions_Å": ["In 7.790 1.098 5.748", "In 0.052 11.107 8.168", "In 3.106 3.446 6.881", "In 0.888 11.366 11.090", "In 10.928 8.878 10.420", "In 1.090 1.795 9.314", "In 8.140 6.729 6.081", "In 1.716 6.321 0.990", "In 10.721 2.356 4.042", "In 0.055 4.005 12.055", "In 9.591 9.206 4.498", "In 1.548 5.714 4.573", "In 1.422 9.569 5.827", "In 8.564 1.703 9.125", "In 10.968 8.187 1.254", "In 8.249 10.548 1.187", "In 4.094 7.845 6.083", "In 6.235 11.730 8.894", "Ga 1.149 9.217 0.597", "Ga 2.267 5.101 9.828", "Ga 5.217 11.145 1.596", "Ga 6.228 4.785 1.493", "Ga 9.314 3.789 1.327", "Ga 5.170 5.690 4.396", "Ga 8.346 5.884 9.534", "Ga 10.111 3.940 7.381", "Ga 12.524 4.427 2.525", "Ga 10.302 6.067 12.122", "Ga 4.281 11.064 5.416", "Ga 11.026 8.492 7.447", "Ga 7.234 10.635 6.201", "Ga 0.044 3.530 6.811", "Ga 12.112 5.870 9.214", "Ga 3.254 10.359 8.635", "Ga 2.086 0.177 5.951", "Ga 4.605 7.203 0.881", "Ga 11.842 1.179 11.424", "Ga 1.361 1.577 3.436", "Ga 12.842 8.549 3.559", "Ga 9.710 11.431 7.782", "Ga 9.850 12.360 4.334", "Ga 6.436 9.039 3.836", "Ga 11.311 1.196 7.021", "Ga 3.849 4.039 12.259", "Ga 6.081 9.606 11.589", "Ga 2.301 11.992 1.408", "Ga 6.620 8.262 8.410", "Ga 4.234 7.727 10.567", "Ga 6.461 3.698 11.033", "Ga 7.679 1.352 2.699", "Ga 1.270 8.130 10.440", "Ga 4.505 1.539 10.315", "Ga 11.130 11.213 12.827", "Ga 4.880 0.569 7.032", "Zn 8.833 1.337 12.369", "Zn 4.628 1.256 3.959", "Zn 3.920 11.863 11.487", "Zn 8.152 6.935 2.381", "Zn 6.364 3.491 6.566", "Zn 3.279 3.753 2.355", "Zn 10.482 3.537 10.460", "Zn 8.257 4.451 4.243", "Zn 8.880 11.538 10.727", "Zn 10.716 6.217 4.635", "Zn 5.234 5.535 8.642", "Zn 3.349 9.148 2.929", "Zn 12.611 11.944 3.863", "Zn 6.633 12.388 12.298", "Zn 12.214 1.032 1.540", "Zn 4.821 1.319 0.945", "Zn 2.060 1.512 12.396", "Zn 7.768 7.325 12.604", "O 6.640 5.054 5.355", "O 10.003 0.761 5.703", "O 2.257 12.342 12.434", "O 11.581 5.252 10.876", "O 0.034 10.536 12.826", "O 12.445 2.786 10.402", "O 8.804 6.414 4.065", "O 3.553 5.875 5.361", "O 11.338 12.308 7.675", "O 6.997 11.059 10.706", "O 4.010 12.535 1.835", "O 2.898 9.036 7.333", "O 5.434 7.172 7.514", "O 2.898 8.839 10.010", "O 11.291 7.706 12.117", "O 8.107 12.824 3.880", "O 11.102 0.465 3.194", "O 5.391 0.862 8.858", "O 11.392 2.963 5.910", "O 4.866 4.005 7.600", "O 9.915 4.264 12.550", "O 4.760 8.202 12.258", "O 5.599 1.747 5.684", "O 8.577 12.302 12.509", "O 6.695 12.463 6.821", "O 4.642 3.351 10.656", "O 6.836 12.005 1.557", "O 1.549 7.859 12.284", "O 5.891 1.722 2.514", "O 3.354 2.649 0.575", "O 11.125 7.370 8.930", "O 9.440 4.500 9.096", "O 12.812 0.111 10.264", "O 1.883 3.789 8.599", "O 12.825 2.599 2.841", "O 7.553 9.195 12.640", "O 8.838 6.700 11.096", "O 12.598 9.349 7.083", "O 9.024 11.072 6.100", "O 6.405 6.673 1.168", "O 8.072 9.070 2.821", "O 3.572 12.635 4.804", "O 0.072 9.498 10.117", "O 4.253 11.552 7.219", "O 0.681 0.637 4.856", "O 3.387 9.545 4.815", "O 0.226 1.751 7.446", "O 10.178 9.791 8.513", "O 6.705 5.127 9.906", "O 7.502 2.220 10.851", "O 8.071 7.118 8.180", "O 0.968 6.462 9.619", "O 3.838 6.049 9.929", "O 5.453 7.528 4.383", "O 1.081 7.714 4.780", "O 5.865 3.981 12.791", "O 8.623 12.438 8.947", "O 7.898 4.633 2.177", "O 11.925 4.749 7.781", "O 0.579 10.220 3.951", "O 1.371 11.525 6.579", "O 12.720 5.239 0.820", "O 11.059 8.066 3.380", "O 10.088 1.668 10.960", "O 6.799 9.965 7.863", "O 1.462 3.992 5.783", "O 10.373 2.254 8.219", "O 5.955 8.348 10.108", "O 2.391 10.176 1.524", "O 8.678 2.019 1.268", "O 0.210 2.017 12.805", "O 10.241 7.760 5.990", "O 4.478 11.009 9.867", "O 5.131 10.865 12.636", "O 5.972 10.603 4.844", "O 1.022 0.102 2.237", "O 10.625 3.928 2.610", "O 7.861 2.529 7.301", "O 11.371 0.110 0.051", "O 10.777 10.850 4.090", "O 0.248 8.075 1.755", "O 2.682 1.348 10.519", "O 10.292 10.178 1.181", "O 1.817 11.385 9.232", "O 1.724 4.921 2.635", "O 3.079 1.338 7.041", "O 3.673 5.624 0.310", "O 5.090 0.669 11.907", "O 8.468 2.521 4.110", "O 3.003 2.305 3.600", "O 9.410 6.832 0.893", "O 12.361 5.442 4.078", "O 5.242 9.522 2.416", "O 7.677 8.770 5.435", "O 4.952 4.733 2.833", "O 10.550 10.751 11.150", "O 2.054 4.347 11.501", "O 9.406 4.966 6.057", "O 3.188 7.494 2.012"], "greatest_shear_stress_from_being_held_cubic_GPa": 0.8}, "network_in_r²SCAN": {"percent_of_atoms_by_their_number_of_bonds": {"In": {"4": 6, "5": 56, "6": 33, "7": 6}, "Ga": {"4": 67, "5": 33}, "Zn": {"4": 61, "5": 39}, "O": {"3": 65, "4": 35}}, "bonds'_quartiles_Å": {"In–O": [2.1, 2.142, 2.217], "Ga–O": [1.839, 1.862, 1.91], "Zn–O": [1.949, 1.998, 2.096]}, "percent_of_linked_polyhedra_that_share": {"a corner": 83, "an edge": 16, "a face": 1}, "radius_of_a_cell's_widest_void_to_the_nuclei_Å": 2.6, "Bragg_strength": 0.15, "percent_of_crystal-like_atoms": 0, "mean_Bader_charges_e": {"In": 1.95, "Ga": 1.95, "Zn": 1.33, "O": -1.3}}, "edge_states_in_HSE06": {"highest_filled": {"atoms_that_it_is_spread_over": 8, "percent_on": {"In": 1, "Ga": 2, "Zn": 11, "O": 86}}, "lowest_empty": {"atoms_that_it_is_spread_over": 151, "percent_on": {"In": 19, "Ga": 19, "Zn": 11, "O": 52}}}, "warnings_on_these_values": ["permittivities: soft_polar_mode"], "values": {"gap, in eV": {"r²SCAN": 1.57, "TASK": 2.57, "HSE06": 2.7, "HISS": 3.63, "DD-PBE0": 3.76, "DD-RSH-CAM": 4.54, "G₀W₀ on r²SCAN": 3.22}, "valence edge against a reference at the O atoms, in eV": {"r²SCAN": -10.14, "TASK": -10.63, "HSE06": -10.96, "HISS": -11.97, "DD-PBE0": -11.64, "DD-RSH-CAM": -12.43}, "conduction edge against a reference at the O atoms, in eV": {"r²SCAN": -8.57, "TASK": -8.05, "HSE06": -8.26, "HISS": -8.35, "DD-PBE0": -7.88, "DD-RSH-CAM": -7.89}, "electron's effective mass, in m₀": {"r²SCAN": 0.25, "TASK": 0.305, "HSE06": 0.273}, "optical permittivity ε∞": {"r²SCAN": 3.89, "DD-PBE0": 3.51}, "ions' part of the static permittivity": {"r²SCAN": 9.6}, "density, in g/cm³": {"r²SCAN": 5.7}, "mean In–O bond, in Å": {"r²SCAN": 2.175}, "mean Ga–O bond, in Å": {"r²SCAN": 1.889}, "mean Zn–O bond, in Å": {"r²SCAN": 2.032}, "mean number of bonds of In": {"r²SCAN": 5.39}, "mean number of bonds of Ga": {"r²SCAN": 4.33}, "mean number of bonds of Zn": {"r²SCAN": 4.39}, "mean number of bonds of O": {"r²SCAN": 3.35}}, "ageing_in_r²SCAN": {"trials": 369, "of_which_lowered_the_cell": 0, "lower_forms_taken": 0, "each_cell's_fall_in_energy_eV": [0.0], "like_trials_afterwards_at_random_sites": 24, "falls_of_over_0.04_eV_in_those": []}, "note_on_the_runs": "A run of the ageing, or of its test, holds dozens to hundreds of relaxations, of which only the longest gives the steps and atoms below. A figure in a warning there is one run's.", "run_times": ["anneals by molecular dynamics, and relaxations with a learned potential, and not DFT, 7 runs (171 atoms): 134 to 1,201 s each on one shared H100.", "r²SCAN relaxation of the atoms and the volume, in our DFT code (171 atoms): 10 s on one H200.", "r²SCAN relaxations that age the cell, in our DFT code, 2 runs (172 atoms): 445 to 1,231 s each on one H200.", "permittivities by perturbation theory, in r²SCAN and then DD-PBE0, in our DFT code (171 atoms): 173 s on one H200.", "single points in r²SCAN, TASK, HSE06, HISS, DD-PBE0, DD-RSH-CAM, with the search for lower states, in our DFT code (171 atoms): 181 s on one H200.", "G₀W₀ on r²SCAN, in our DFT code (171 atoms): 47 s on one H200.", "effective masses by perturbation theory, in r²SCAN, TASK and HSE06, in our DFT code (171 atoms): 27 s on one H200.", "r²SCAN relaxations that test the cell's ageing, in our DFT code (170 atoms): 120 s on one H200."]}